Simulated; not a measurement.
{"title": "The residual resistivity of Ru (hcp) with Ar on sites of Ru, 3.1 for each 100 of all its sites", "composition, at.%": {"Ru": 96.9, "Ar": 3.1}, "the perfect crystal": "Ru (hcp), P6_3/mmc (194)", "series": ["The residual resistivity of Ru (hcp) with Ar on sites of Ru", "The residual resistivity of Ru (hcp) with defects, about 3 for each 100 of all the crystal's sites", "The residual resistivity of metals with Ar on sites of the host, about 3 for each 100 of all the crystal's sites"], "method": "The Kubo–Greenwood formula, summed by our own script on the levels and velocities of plane-wave PAW DFT in VASP 6.6.1, in r²SCAN, PBEsol and LDA, all on structures that PBEsol relaxed at 400 eV on 2×2×2 k-points. Each method has one self-consistent run on each cell, on 8 other inequivalent k-points, at 400 eV, with a Gaussian smearing of 0.1 eV and the PBE PAW datasets Ar and Ru. The runs have no spin, and no moments were tried. A periodic cell conducts perfectly by itself, so each one's conductivity, as a mean over directions, was summed with an added scattering rate η of 0.1 to 0.5 eV (a Lorentzian's half width), and fitted to 1/(ρ + aη) + cη. The result is the cells' mean ρ, and the extrapolation is our own. The atoms are at rest, so it leaves out phonons, as well as grain boundaries, surfaces, spin–orbit coupling and localisation beyond the cell.", "structures found by": "Three supercells of different shapes each had 192 Ru sites. In each, 6 random Ru atoms were replaced by Ar. Each cell was shaken and relaxed on the learned potential PET-MAD, and PBEsol then relaxed its atoms and its cell. The disorder is frozen in, and wasn't annealed. We didn't calculate whether the crystal would hold so much, or would hold it in this form, so a real film may instead have other defects, clusters or a second phase.", "our tests": "We compared about 680 of our results with about 3 defects for each 100 sites, in PBEsol, with the dilute limit by another method and program, which they needn't match exactly. In hosts with ample carriers, about 530 defects with no spin gave a median of 0.99 times that limit, with four fifths between 0.78 and 1.22 times, and all between 0.3 and 2.5. Another 70 weak scatterers, whose limit is under 5 µΩ·cm, gave 0.8 to 2.3 times, and 34 that were run with spin 0.2 to 1.9. In semimetals and other hosts with few carriers, 46 gave 0.1 to 3.3 times. That leaves out the cases that we call unresolved and ten whose guests lay in another place, and no larger amount was compared. The functionals share these errors, so their spread is no bound on them.", "lab check": "This method narrowly passed its lab check on crystals. r²SCAN (or PBEsol, for three with moments) was off by a factor of 1.32 on average, where our limit for passing is 1.35, against the measured residual resistivities of 21 crystals with 2 to 26% of vacancies or solutes. It gave 0.6 to 1.3 times the measured value, but 3.5 times for one nitride whose perfect crystal is unstable. It put in the right order all ten pairs that differ only in amount, and whose measured values differ by over 20%. None had interstitials or exchanged atoms, and none was of NiAl, TiN, Ru, Mo, Rh or Ir.", "results": {"r²SCAN": {"the residual resistivity, in µΩ·cm": 32.7, "the same from each cell alone, µΩ·cm": [31.9, 32.3, 34.0], "the same from η of 0.2 to 0.6 eV, µΩ·cm": 33.3, "the same for the perfect crystal, which should give zero, µΩ·cm": 0.3, "states at the Fermi level, per eV and atom": 0.8, "the perfect crystal's states there": 0.83}, "PBEsol": {"the residual resistivity, in µΩ·cm": 32.7, "the same from each cell alone, µΩ·cm": [32.0, 32.1, 33.9], "the same from η of 0.2 to 0.6 eV, µΩ·cm": 33.3, "the same for the perfect crystal, which should give zero, µΩ·cm": 0.3, "states at the Fermi level, per eV and atom": 0.84, "the perfect crystal's states there": 0.85}, "LDA": {"the residual resistivity, in µΩ·cm": 32.3, "the same from each cell alone, µΩ·cm": [31.6, 31.8, 33.6], "the same from η of 0.2 to 0.6 eV, µΩ·cm": 33.0, "the same for the perfect crystal, which should give zero, µΩ·cm": 0.3, "states at the Fermi level, per eV and atom": 0.83, "the perfect crystal's states there": 0.86}}, "the methods' range, as % of their mean": 1, "the resistivity over the number of defects for each 100 of all the sites, µΩ·cm": {"r²SCAN": 10, "PBEsol": 10, "LDA": 10}, "each element's rough share of the states at the Fermi level within the atoms' spheres, in r²SCAN, %": {"Ru": 99, "Ar": 1}, "the relaxed cells, in PBEsol": {"density, g/cm³": 12.3, "the perfect crystal's density, g/cm³": 12.7, "swelling over the perfect crystal with as many sites, % by volume (unsure by 0.5 points or more)": 1.5, "the largest principal strain of any cell against the perfect crystal, at equal volumes, % (unsure by up to 2 points)": 0.2, "rms move of the atoms from their sites, Å": 0.09, "shortest and typical distance from an atom of the first element to the nearest of the second, Å": {"Ar–Ar": [2.52, 3.25], "Ar–Ru": [2.43, 2.56], "Ru–Ru": [2.47, 2.59]}}, "the first cell": {"vectors, Å": [[5.396, -9.346, -8.534], [10.781, 0.007, 8.52], [-5.404, -9.347, 8.53]], "atoms, Å": [["Ar", 0.04, -7.71, 1.09], ["Ar", 6.74, -8.29, -1.0], ["Ar", 6.72, -10.05, -2.88], ["Ar", 5.62, -1.75, 3.33], ["Ar", 7.79, -2.93, 5.12], ["Ar", 1.18, -3.99, -1.06], ["Ru", 1.35, -14.79, 1.06], ["Ru", 2.7, -15.56, 3.15], ["Ru", 0.0, -12.47, 1.05], ["Ru", 1.34, -13.23, 3.18], ["Ru", 0.0, -12.45, 5.29], ["Ru", 1.32, -13.23, 7.43], ["Ru", -1.35, -10.13, 5.32], ["Ru", -0.02, -10.91, 7.46], ["Ru", -2.71, -7.78, 5.33], ["Ru", -1.37, -8.58, 7.46], ["Ru", 2.69, -17.13, 1.04], ["Ru", 4.01, -17.86, 3.16], ["Ru", 4.03, -14.78, 5.29], ["Ru", 5.39, -15.56, 7.45], ["Ru", 2.68, -12.45, 1.06], ["Ru", 4.03, -13.24, 3.18], ["Ru", 2.69, -12.45, 5.33], ["Ru", 4.04, -13.25, 7.44], ["Ru", 1.38, -10.2, 1.06], ["Ru", 2.69, -10.91, 3.2], ["Ru", 1.34, -10.14, 5.33], ["Ru", 2.71, -10.9, 7.44], ["Ru", 1.36, -10.09, 9.5], ["Ru", 2.83, -10.83, 11.6], ["Ru", 1.36, -8.6, 3.28], ["Ru", -0.02, -7.79, 5.34], ["Ru", 1.34, -8.56, 7.45], ["Ru", -0.01, -7.8, 9.58], ["Ru", 1.38, -8.48, 11.71], ["Ru", -1.36, -5.44, 5.34], ["Ru", -0.01, -6.23, 7.48], ["Ru", 4.04, -14.8, 1.05], ["Ru", 5.39, -15.56, 3.19], ["Ru", 2.68, -12.46, -3.21], ["Ru", 4.03, -13.25, -1.05], ["Ru", 6.74, -14.78, 5.32], ["Ru", 8.09, -15.55, 7.45], ["Ru", 5.38, -12.49, 1.09], ["Ru", 6.74, -13.24, 3.19], ["Ru", 5.39, -12.46, 5.32], ["Ru", 6.74, -13.24, 7.45], ["Ru", 5.39, -12.46, 9.56], ["Ru", 6.75, -13.23, 11.7], ["Ru", 3.96, -10.13, -3.22], ["Ru", 5.31, -11.01, -1.0], ["Ru", 4.04, -10.12, 1.07], ["Ru", 5.39, -10.91, 3.21], ["Ru", 4.04, -10.14, 5.31], ["Ru", 5.39, -10.9, 7.45], ["Ru", 4.06, -10.11, 9.55], ["Ru", 5.37, -10.9, 11.72], ["Ru", 2.69, -7.78, -3.25], ["Ru", 3.94, -8.59, -1.1], ["Ru", 2.76, -7.81, 1.08], ["Ru", 4.03, -8.59, 3.22], ["Ru", 2.69, -7.8, 5.34], ["Ru", 4.04, -8.57, 7.46], ["Ru", 2.69, -7.78, 9.58], ["Ru", 4.05, -8.54, 11.7], ["Ru", 8.1, -17.11, 5.34], ["Ru", 9.44, -17.91, 7.47], ["Ru", 1.41, -5.36, 1.11], ["Ru", 2.68, -6.24, 3.18], ["Ru", 1.34, -5.46, 5.35], ["Ru", 2.68, -6.25, 7.47], ["Ru", 6.74, -14.8, 1.06], ["Ru", 8.08, -15.59, 3.19], ["Ru", -0.05, -3.09, 1.16], ["Ru", 1.34, -3.86, 3.23], ["Ru", 5.34, -12.54, -3.19], ["Ru", 6.73, -13.23, -1.07], ["Ru", 9.42, -14.79, 9.57], ["Ru", -0.01, -15.54, 3.15], ["Ru", 8.08, -12.46, 5.32], ["Ru", 9.43, -13.23, 7.44], ["Ru", 8.09, -12.43, 9.57], ["Ru", -1.35, -13.23, 3.17], ["Ru", 6.74, -10.17, 1.12], ["Ru", 8.09, -10.91, 3.21], ["Ru", 6.73, -10.13, 5.32], ["Ru", 8.07, -10.91, 7.44], ["Ru", 6.74, -10.12, 9.59], ["Ru", 8.09, -10.89, 11.7], ["Ru", 6.74, -10.13, 13.85], ["Ru", -2.68, -10.85, 7.44], ["Ru", 5.32, -7.7, -3.31], ["Ru", 5.32, -7.79, 1.15], ["Ru", 6.73, -8.58, 3.18], ["Ru", 5.39, -7.78, 5.33], ["Ru", 6.72, -8.58, 7.43], ["Ru", 5.41, -7.79, 9.59], ["Ru", 6.73, -8.56, 11.72], ["Ru", 5.38, -7.78, 13.84], ["Ru", -4.05, -8.56, 7.47], ["Ru", 4.03, -5.45, -3.24], ["Ru", 5.33, -6.14, -1.09], ["Ru", 4.03, -5.45, 1.05], ["Ru", 5.38, -6.24, 3.2], ["Ru", 4.02, -5.47, 5.35], ["Ru", 5.37, -6.25, 7.48], ["Ru", 4.03, -5.47, 9.61], ["Ru", 5.39, -6.22, 11.74], ["Ru", 9.43, -14.78, 5.32], ["Ru", 10.78, -15.56, 7.44], ["Ru", -2.7, -12.44, 5.26], ["Ru", 4.12, -3.9, -1.11], ["Ru", 2.74, -3.09, 1.18], ["Ru", 4.0, -3.99, 3.21], ["Ru", 2.73, -3.21, 5.33], ["Ru", 4.0, -3.92, 7.52], ["Ru", 8.09, -12.48, 1.1], ["Ru", 9.43, -13.24, 3.2], ["Ru", 1.35, -0.78, 1.07], ["Ru", 2.66, -1.53, 3.19], ["Ru", 8.17, -10.99, -0.99], ["Ru", -0.01, -17.12, 1.05], ["Ru", 6.75, -8.54, -5.4], ["Ru", 10.77, -12.46, 5.33], ["Ru", 1.33, -13.25, -1.08], ["Ru", 9.44, -10.12, 1.06], ["Ru", 10.78, -10.9, 3.19], ["Ru", 9.43, -10.14, 5.3], ["Ru", 10.77, -10.89, 7.45], ["Ru", 9.39, -10.18, 9.56], ["Ru", -0.01, -10.89, 3.19], ["Ru", 8.17, -7.68, -3.29], ["Ru", 9.53, -8.58, -1.08], ["Ru", 8.14, -7.79, 1.14], ["Ru", 9.44, -8.59, 3.19], ["Ru", 8.08, -7.8, 5.3], ["Ru", 9.39, -8.58, 7.37], ["Ru", 8.0, -7.79, 9.58], ["Ru", -1.38, -8.58, 3.27], ["Ru", 1.34, -14.82, 5.3], ["Ru", 8.17, -6.13, -1.08], ["Ru", 6.75, -5.51, 1.01], ["Ru", 8.08, -6.22, 3.21], ["Ru", 6.7, -5.54, 5.33], ["Ru", 8.08, -6.24, 7.46], ["Ru", 6.73, -5.45, 9.61], ["Ru", 8.1, -6.23, 11.7], ["Ru", 12.13, -14.79, 5.32], ["Ru", 2.69, -15.58, -1.09], ["Ru", 5.38, -3.13, 0.98], ["Ru", 6.77, -4.07, 3.07], ["Ru", 5.25, -3.19, 5.48], ["Ru", 6.74, -3.95, 7.55], ["Ru", 10.77, -12.47, 1.09], ["Ru", 12.12, -13.24, 3.21], ["Ru", -1.36, -10.12, 9.55], ["Ru", 9.51, -10.09, -3.17], ["Ru", 10.81, -10.91, -1.05], ["Ru", 12.14, -10.15, 5.3], ["Ru", 2.69, -10.92, -1.07], ["Ru", 10.79, -7.78, 1.07], ["Ru", 12.13, -8.57, 3.17], ["Ru", 10.77, -7.8, 5.3], ["Ru", 1.39, -8.6, -1.17], ["Ru", 9.45, -5.45, 1.05], ["Ru", 10.79, -6.24, 3.16], ["Ru", 9.48, -5.5, 5.33], ["Ru", 10.71, -6.32, 7.43], ["Ru", 9.38, -5.34, 9.57], ["Ru", -0.01, -6.19, 3.29], ["Ru", 2.68, -12.46, 9.57], ["Ru", 9.48, -3.9, 3.1], ["Ru", 9.29, -3.88, 7.43], ["Ru", 8.08, -3.11, 9.6], ["Ru", -1.38, -3.89, 3.21], ["Ru", 6.72, -0.6, 5.45], ["Ru", 8.11, -1.5, 7.55], ["Ru", 12.13, -10.11, 1.07], ["Ru", 13.46, -10.9, 3.18], ["Ru", 5.41, -17.13, 5.3], ["Ru", 12.13, -8.52, -1.04], ["Ru", 13.49, -7.77, 1.05], ["Ru", 4.05, -8.57, -5.35], ["Ru", 6.73, -14.79, 9.57], ["Ru", 13.48, -6.22, 3.16], ["Ru", 12.12, -5.49, 5.21], ["Ru", 2.73, -6.33, -1.08], ["Ru", 10.81, -3.09, 5.27], ["Ru", 4.09, -10.03, 13.84], ["Ru", 10.73, -1.46, 7.44], ["Ru", 14.83, -10.1, 1.06], ["Ru", 5.4, -10.89, -5.38]]}, "run_times": ["relaxations with the learned potential PET-MAD, and not DFT, 4 runs (192 atoms): 36 to 64 s each on 4 vCPUs (AMD EPYC).", "PBEsol relaxation, in VASP, 5 runs (192 atoms): 1,174 to 7,013 s each on 32 vCPUs (AMD EPYC).", "r²SCAN single point with optical matrix elements, in VASP, 6 runs (192 atoms): 1,785 to 4,421 s each on 32 vCPUs (AMD EPYC, Intel Xeon).", "PBEsol single point with optical matrix elements, in VASP, 6 runs (192 atoms): 1,512 to 3,479 s each on 32 vCPUs (AMD EPYC, Intel Xeon).", "LDA single point with optical matrix elements, in VASP, 6 runs (192 atoms): 1,938 to 4,011 s each on 32 vCPUs (AMD EPYC)."]}